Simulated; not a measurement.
{"formula": "CaMo2Ge2C", "space_group": "P4/mmm", "property": "orbital make-up of the electronic states", "method": {"name": "r²SCAN, with Löwdin's projections of the states", "program": "our DFT code", "known_error": "In our tests on 61 crystals, our DFT code and VASP agreed within 0.05 eV on a centre and 1 point on a share nine times in ten, but another choice of orbitals often changes a share by 10 to 60% of itself, and typically moves a centre by 0.1 eV, or by 0.3 for an early metal's d and 0.7 for a metal's p."}, "notes": ["Our DFT code projects the states on free atoms' orbitals, made orthogonal by Löwdin's method, and our own script averages over energy, so counts and shares are approximate.", "A shell's centre is the mean energy of the middle 80% of its filled states, over all its element's atoms, and its marks are the means around their 10% and 90% points. Its count includes its share of the bonds, so a formally empty shell has one too.", "Energies are from the Fermi level, and states are counted down to −17 eV. A shell may have gaps between its marks, so its centre is a mean and needn't be a level. Weight in a distant band can pull a mark far out, and the centre too.", "Densities of states are of both spins, and are converged to about 5%, except beside narrow peaks and in dips. Those at the Fermi level are averaged over about 0.1 eV, so beside a steep edge they take in its tail.", "The rest of the states lies in shells that aren't named, such as most elements' outer s, or in no orbital, as between the atoms. Most metals' empty p shells aren't projected on, so their neighbours' counts and shares take in part of that weight.", "The empty d shell of Ca is projected on for the shares, and not for the counts.", "The d shell of Ca is wide enough to take in part of the neighbours' states, so its weight at the Fermi level can be too high."], "structure": {"cell": {"a": 4.196, "c": 5.658}, "sites": [["Ca", "1a", 0, 0, 0], ["Mo", "2e", 0, 0.5, 0.5], ["Ge", "2h", 0.5, 0.5, 0.2178], ["C", "1b", 0, 0, 0.5]], "relaxed_in": "r²SCAN", "starting_structure": "a calculated one from the Alexandria database"}, "values": {"filled_shells": {"Mo 4d": {"electrons_per_atom": 5.3, "centre_eV": -2.99, "lower_mark_eV": -7.2, "upper_mark_eV": -0.6}, "Ge 4s": {"electrons_per_atom": 1.4, "centre_eV": -9.39, "lower_mark_eV": -10.8, "upper_mark_eV": -5.4}, "Ge 4p": {"electrons_per_atom": 3.0, "centre_eV": -3.37, "lower_mark_eV": -6.6, "upper_mark_eV": -1.3}, "C 2p": {"electrons_per_atom": 3.2, "centre_eV": -4.2, "lower_mark_eV": -5.9, "upper_mark_eV": -1.8}}, "states_at_the_fermi_level_per_eV_per_atom": 0.44, "mean_states_per_eV_per_atom_in_ranges_from_the_fermi_level": {"−1.5 to 0 eV": 0.5, "−0.3 to 0 eV": 0.37, "0 to 0.3 eV": 0.53, "0 to 1.5 eV": 0.55}, "shares_at_the_fermi_level_percent": {"Mo 4d": 69, "Ge 4p": 16, "C 2p": 6, "Ca 3d": 5, "Ge 4s": 2, "the rest": 3}, "states_at_the_fermi_level_per_eV_per_atom_of_its_element": {"Ca 3d": 0.13, "Mo 4d": 0.91, "Ge 4s": 0.026, "Ge 4p": 0.21, "C 2p": 0.15}}, "ground_state": {"method": "r²SCAN", "program": "our DFT code", "energy_above_hull_meV_per_atom": 79, "magnetic_order": "none"}, "notes_on_the_results": {"notes": ["Within 1.5 eV of the Fermi level the density of states, per eV and atom and averaged over about 0.1 eV, is highest (0.85) at +0.85 eV. It stays above half of that from −0.03 to +1.28 eV. Within 1.5 eV of the Fermi level it is lowest (0.33) at −0.35 eV."]}, "run_times": {"this_property": ["Our DFT code, r²SCAN single point with density of states, 2 runs (6 atoms, 567 k-points, 3,072-point k-mesh for the density of states): 50 to 52 s each on 4 vCPUs (Intel Xeon).", "Of these, the runs added for the analysis of the shells (methods run: r²SCAN) used 3.5 vCPU-minutes.", "Of these, the runs added for the analysis of the Fermi level (methods run: r²SCAN) used 3.3 vCPU-minutes.", "A calculation may also rest on runs that weren't added for it."]}}